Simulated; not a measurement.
{"formula": "KLi6TaO6", "space_group": "R-3m", "property": "spin–orbit splittings at the band edges", "method": {"name": "r²SCAN with spin–orbit coupling", "program": "dft", "known_error": "In our tests on 11 semiconductors with no atom heavier than tellurium, r²SCAN's split-off energies were typically 5% under the measured ones (in Carrier and Wei, arXiv:cond-mat/0403409), while its gaps are usually too narrow, and its spin splittings have had only one test against measurement (Sakano et al., arXiv:1205.3005)."}, "notes": ["The bands, and so the gap, were made self-consistent with spin–orbit coupling, with no atom moved.", "The crystal has an inversion, which with time reversal keeps every level twofold, so no band's spins are split.", "Coordinates of k are in the reciprocal axes of the conventional cell.", "The remaining notes are on the crystal's structure and ground state.", "In a wide-gap oxide of Ti, V, Nb, Ta, Mo or W, the gap in r²SCAN is typically 0 to 15% below the measured edge of absorption, by our tests."], "values": {"r²SCAN_gap_without_the_coupling_eV": 5.03, "r²SCAN_gap_with_the_coupling_eV": 4.94, "valence_top_at": "Γ", "conduction_bottom_at": "zone-boundary point k = (0.5, 0.5, 0)", "valence_spin_splitting_meV": 0, "valence_spin_splitting_coefficient_α_eV_Å": 0, "conduction_spin_splitting_meV": 0, "conduction_spin_splitting_coefficient_α_eV_Å": 0}, "structure": {"cell": {"a": 8.191, "c": 7.188}, "sites": [["K", "3a", 0, 0, 0], ["Li", "18g", 0.3441, 0, 0.5], ["Ta", "3b", 0, 0, 0.5], ["O", "18h", 0.1187, 0.8813, 0.6531]], "relaxed_in": "r²SCAN", "starting_structure": "a calculated one from the Materials Project"}, "ground_state": {"method": "r²SCAN", "program": "dft", "energy_above_hull_meV_per_atom": 0, "magnetic_order": "none"}, "notes_on_the_results": {"notes": ["Without the coupling, neither edge is a threefold level that lies clear of the other bands, so no split-off energy is given."]}, "run_times": {"this_property": ["r²SCAN+SOC single point with band energies (14 atoms, 80 k-points, with a search for the band edges over many further k-points): 9 s on 16 vCPUs (AMD EPYC)."]}}